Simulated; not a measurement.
{"formula": "Pb2O3", "space_group": "P2_1/c", "property": "relaxed structure and ground state", "method": {"name": "optB88-vdW", "program": "VASP 6.6.1", "in_general": "The crystal is relaxed with density functional theory in VASP, a plane-wave PAW code, using optB88-vdW, a nonlocal van der Waals functional, with spin. DFT starts from a learned potential's guess (PET-MAD or PET-OMat) where that lies near the starting structure, and from the starting structure too where the guess goes far. A few collinear magnetic orders are tried wherever a moment survives, and the relaxation keeps the starting symmetry unless such an order lowers it. All this is at 0 K, for perfectly ordered crystals, without zero-point energy, spin–orbit coupling or a Hubbard U. VASP gives the energies, forces and stresses, and our own optimiser moves the atoms and the cell, with the stress corrected for the finite cutoff.", "caveats": ["Spin–orbit coupling, which is left out, may narrow or close this gap. In our tests on 186 insulators with lead, pooled over methods from PBE and r²SCAN to hybrids and G₀W₀, it took 0.3 eV off the gap in the median, and up to 1.4."]}, "values": {"volume_Å3_per_atom": 15.97, "density_g_per_cm3": 9.62, "formation_energy_eV_per_atom": -1.134, "band_gap_eV": 1.06, "least_direct_gap_eV": 1.12, "magnetic_order": "none"}, "structure": {"cell": {"a": 7.648, "b": 5.745, "c": 7.889, "beta": 112.88}, "sites": [["Pb", "4e", 0.0911, 0.2457, 0.1169], ["Pb", "4e", 0.3874, 0.7418, 0.8588], ["O", "4e", 0.0726, 0.0631, 0.3615], ["O", "4e", 0.1913, 0.5935, 0.5496], ["O", "4e", 0.3726, 0.1286, 0.7702]], "relaxed_in": "optB88-vdW", "starting_structure": "a calculated one from the Materials Project", "before_relaxation": {"space_group": "P2_1/c", "cell": {"a": 7.601, "b": 5.681, "c": 7.851, "beta": 112.93}, "sites": [["Pb", "4e", 0.0886, 0.2456, 0.1171], ["Pb", "4e", 0.3877, 0.7417, 0.8539], ["O", "4e", 0.0663, 0.0675, 0.3596], ["O", "4e", 0.1906, 0.5912, 0.5504], ["O", "4e", 0.3687, 0.1269, 0.7651]]}}, "notes_on_the_results": {"notes": ["Relaxed Pb₂O₃: space group P2_1/c, 20 atoms in the primitive cell, 15.97 Å³ per atom, 9.62 g/cm³", "Neighbours: Pb1 has 6 O at 2.14 to 2.26 Å [PbO₆ octahedron, angles 80 to 99°]. Pb2 has 6 O at 2.32 to 2.98 Å [1 more O at 3.45 Å]. O1 has 4 Pb (2 at 2.25, 1 at 2.26 and 1 at 2.98 Å). O2 has 4 Pb at 2.22 to 2.68 Å. O3 has 4 Pb (3 at 2.14 to 2.51 and 1 at 2.88 Å). The shortest Pb–Pb distance is 3.36 Å.", "Formation energy: −1.134 eV per atom, from fcc Pb (space group Fm-3m) and O₂ molecules.", "Magnetism: no moments survive from a start with parallel spins.", "Band gap (optB88-vdW): 1.06 eV, indirect, from a point near k = (0.11, 0.22, −0.11) to a point near k = (0.25, 0, −0.36). The least direct gap is 1.12 eV, at the zone-boundary point k = (0.5, 0, 0). Spin–orbit coupling, which is left out, may narrow or close this gap. In our tests on 186 insulators with lead, pooled over methods from PBE and r²SCAN to hybrids and G₀W₀, it took 0.3 eV off the gap in the median, and up to 1.4. Here k is in the reciprocal axes of the conventional cell."]}, "run_times": {"this_calculation": ["VASP, optB88-vdW single point, 2 runs (20 atoms): 76 s (24 k-points, spin-polarised, light settings) and 2.2 min (72 k-points) on 32 vCPUs (AMD EPYC).", "The learned potential PET-OMat, finite-difference Hessian to precondition DFT's relaxation (20 atoms): 10 s on 4 vCPUs (Intel Xeon).", "VASP, optB88-vdW relaxation (20 atoms, 24 k-points, 4 steps): 3.9 min on 32 vCPUs (AMD EPYC).", "VASP, optB88-vdW single point with band energies (20 atoms, 36 k-points, bands at 181 k-points): 6.8 min on 32 vCPUs (AMD EPYC).", "Together these used 7.6 vCPU-hours."]}}